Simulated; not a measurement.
{"material": "amorphous Si₆₈B₁₇Al₉Ba₆ oxynitride with 21% N", "family": "silicate glasses and oxynitrides", "design": {"base": "Si", "second": "Al", "second_percent": 9, "third": "Ba", "third_percent": 6, "fourth": "B", "fourth_percent": 17, "nitrogen": 21}, "nominal_atomic_percent": {"Al": 3.41, "B": 6.44, "Ba": 2.27, "N": 13.04, "O": 49.05, "Si": 25.78}, "method": "One cell of this glass, which learned potentials quenched from the melt and DFT then relaxed. One cell's values scatter about the glass's. Springs kept the hot anions from pairing. So fast a quench leaves more disorder than a real glass has, and the composition may really crystallise or unmix. VASP then calculated the cells in r²SCAN+rVV10 at one k-point, without spin. A learned potential proposes how the ions follow a strain or a field, and directions in which it slides are pinned. That can leave one cell's modulus a fifth too high. The moduli are Voigt's averages, an upper bound. Neighbours are counted within 1.32 times the cation's usual distance to its three nearest anions, and their means are over the cations. The mean bond length averages each kind of bond's median. The formation energy is from the elements' crystals and molecules, with no correction. The electrons' responses are plain r²SCAN's. The spectrum is of independent electrons on a finer mesh, with the empty bands raised by HSE06's shift. Tauc's line is fitted where α is 30,000 to 200,000 per cm, and no gap is given where it ends well below the cells' lowest transitions. The index is at 633 nm, from ε∞ in a finite field, with that spectrum's dispersion.", "check_against_measurements": {"summary": "Against measurements on dense films and bulk glasses of oxides and oxynitrides, this method's mean error, and its root-mean-square error in a change, were: density 1% low and 5% (45 cases); Young's modulus 18% low and 21% (29 cases); index 1% high and 3% (34 cases); dielectric constant κ 3% low and 37% (76 cases); Tauc gap 13% low and 23% (31 cases, and 1 with no value). Over amorphous materials of all sorts, they were 1% high and 2% for 50 bond lengths, and 1% high and 13% for 53 coordination numbers. No formation energy or thermal conductivity was compared.", "properties": {"density": {"bar": "met", "least_change_taken_as_resolved": "12%"}, "Young's modulus": {"bar": "missed, with an error in a change of 21% (23% among films), against a bar of 11% and 64% for predicting no change", "least_change_taken_as_resolved": "26%"}, "refractive index": {"bar": "missed, with an error in a change of 4.1% among films, against a bar of 3.5% and 19% for predicting no change", "least_change_taken_as_resolved": "7%"}, "dielectric constant κ": {"bar": "missed, with an error in a change of 37% (45% among films), against a bar of 15% and 90% for predicting no change", "least_change_taken_as_resolved": "57%"}, "Tauc gap": {"bar": "missed, with an error in a change of 23%, against a bar of 9% and 39% for predicting no change", "least_change_taken_as_resolved": "26%"}, "mean bond length": {"bar": "missed, with an error in a change of 2.7% among films, against a bar of 2% and 22% for predicting no change", "least_change_taken_as_resolved": "4%"}, "mean coordination number": {"bar": "missed, with an error in a change of 13% (15% among films), against a bar of 10% and 69% for predicting no change", "least_change_taken_as_resolved": "17%"}}}, "caution": "Some of these results are doubtful; see the notes after them.", "atoms_in_the_cell": {"Al": 4, "B": 7, "Ba": 2, "N": 13, "O": 49, "Si": 25}, "density_g_per_cm3": 2.572, "youngs_modulus_gpa": 91.469, "mean_coordination": 4.0, "mean_bond_length_angstrom": 1.762, "formation_energy_ev_per_atom": -2.507, "static_dielectric_constant": 5.405, "refractive_index": 1.595, "tauc_gap_ev": 5.374, "bulk_modulus_gpa": 61.204, "shear_modulus_gpa": 36.561, "electronic_dielectric_constant": 2.502, "hse06_gap_between_levels_at_gamma_ev": 4.509, "failures": [], "structure_from_the_learned_potential": {"cubic_cell_side_angstrom": 11.113, "positions_angstrom": {"Al": [[3.913, 1.084, 4.527], [4.449, 9.189, 3.349], [6.353, 7.555, 5.002], [3.31, 3.377, 10.037]], "B": [[6.934, 1.998, 9.637], [4.008, 3.061, 7.059], [3.759, 6.735, 4.475], [5.385, 3.388, 5.724], [7.369, 3.46, 3.924], [6.493, 1.76, 2.11], [5.195, 1.449, 0.082]], "Ba": [[0.825, 10.387, 2.912], [8.348, 4.362, 7.087]], "N": [[4.15, 7.099, 7.342], [4.679, 10.539, 4.586], [4.355, 2.383, 5.761], [0.849, 8.119, 0.915], [4.942, 4.205, 6.87], [6.084, 0.865, 1.166], [6.995, 2.584, 2.94], [3.946, 2.133, 0.234], [7.864, 7.684, 9.576], [7.771, 10.311, 8.591], [2.495, 3.708, 2.307], [3.181, 2.771, 8.209], [4.811, 7.573, 4.108]], "O": [[7.516, 2.716, 10.648], [9.796, 8.611, 2.404], [1.95, 8.729, 7.087], [8.558, 4.269, 3.851], [1.457, 1.623, 1.838], [3.738, 5.346, 4.223], [10.364, 8.788, 9.914], [2.184, 6.342, 2.405], [4.304, 9.998, 7.318], [10.666, 3.617, 2.104], [6.104, 8.812, 6.37], [6.649, 3.588, 5.133], [4.519, 5.288, 1.697], [8.903, 0.668, 6.61], [6.498, 6.192, 6.087], [5.589, 8.648, 9.171], [10.925, 10.114, 7.101], [10.848, 0.685, 4.993], [1.674, 3.688, 10.691], [6.023, 6.403, 11.092], [8.438, 4.497, 1.259], [9.755, 6.793, 0.154], [6.38, 0.399, 6.51], [5.428, 9.434, 1.959], [7.856, 10.3, 2.561], [9.452, 9.795, 4.752], [8.136, 5.081, 9.864], [7.497, 1.957, 8.371], [2.035, 0.255, 7.688], [2.589, 7.206, 5.09], [10.047, 3.348, 10.552], [0.978, 2.39, 6.64], [2.182, 0.801, 4.746], [0.665, 1.926, 9.128], [10.076, 6.622, 8.459], [1.198, 6.94, 9.656], [3.494, 7.301, 0.363], [7.135, 9.723, 0.039], [0.229, 4.476, 8.653], [6.208, 5.778, 8.524], [10.199, 6.095, 2.546], [7.715, 8.002, 4.039], [0.694, 2.935, 4.175], [1.504, 9.597, 9.463], [4.05, 4.942, 10.197], [2.857, 8.934, 2.491], [3.972, 1.478, 2.84], [1.439, 6.19, 7.183], [5.738, 1.413, 9.906]], "Si": [[2.536, 7.291, 6.685], [7.602, 0.441, 7.599], [6.614, 10.314, 1.435], [10.426, 7.363, 1.527], [0.969, 3.048, 2.589], [0.791, 8.399, 10.293], [1.786, 1.827, 7.942], [4.984, 8.579, 7.691], [0.969, 1.729, 5.192], [3.259, 5.133, 2.695], [0.514, 6.052, 8.485], [5.325, 5.805, 7.168], [7.104, 9.247, 9.599], [9.461, 4.63, 2.5], [8.576, 3.897, 10.895], [8.617, 9.165, 3.463], [3.113, 2.196, 1.722], [1.283, 9.965, 7.854], [4.476, 5.972, 0.225], [9.478, 7.453, 9.77], [6.979, 6.279, 9.826], [9.987, 10.802, 5.949], [0.383, 3.355, 9.842], [2.434, 7.688, 1.542], [5.349, 10.358, 6.074]]}}, "structure_relaxed_by_dft": {"cubic_cell_side_angstrom": 11.114, "positions_angstrom": {"Al": [[3.92, 1.083, 4.525], [4.432, 9.19, 3.36], [6.352, 7.548, 5.008], [3.307, 3.384, 10.046]], "B": [[6.91, 2.008, 9.616], [4.017, 3.046, 7.081], [3.779, 6.724, 4.473], [5.385, 3.376, 5.739], [7.369, 3.443, 3.936], [6.48, 1.739, 2.135], [5.204, 1.447, 0.085]], "Ba": [[0.785, 10.43, 2.859], [8.372, 4.449, 7.052]], "N": [[4.132, 7.095, 7.36], [4.675, 10.535, 4.594], [4.36, 2.363, 5.782], [0.856, 8.099, 0.912], [4.95, 4.194, 6.893], [6.085, 0.853, 1.164], [7.015, 2.563, 2.949], [3.963, 2.148, 0.239], [7.868, 7.697, 9.556], [7.766, 10.336, 8.608], [2.493, 3.719, 2.31], [3.196, 2.753, 8.241], [4.818, 7.564, 4.099]], "O": [[7.468, 2.759, 10.619], [9.793, 8.6, 2.402], [1.932, 8.717, 7.069], [8.566, 4.261, 3.857], [1.475, 1.634, 1.827], [3.769, 5.326, 4.232], [10.374, 8.795, 9.915], [2.205, 6.354, 2.438], [4.295, 10.002, 7.335], [10.657, 3.6, 2.083], [6.086, 8.805, 6.374], [6.652, 3.584, 5.143], [4.522, 5.278, 1.692], [8.899, 0.669, 6.605], [6.483, 6.191, 6.102], [5.588, 8.649, 9.176], [10.916, 10.098, 7.094], [10.858, 0.703, 5.017], [1.659, 3.666, 10.69], [6.035, 6.41, 11.101], [8.436, 4.499, 1.248], [9.755, 6.794, 0.146], [6.375, 0.392, 6.514], [5.395, 9.439, 1.959], [7.83, 10.275, 2.571], [9.472, 9.813, 4.729], [8.16, 5.11, 9.853], [7.481, 1.976, 8.35], [2.023, 0.248, 7.655], [2.605, 7.179, 5.094], [10.022, 3.319, 10.538], [1.054, 2.417, 6.618], [2.185, 0.807, 4.695], [0.648, 1.916, 9.099], [10.086, 6.636, 8.445], [1.205, 6.937, 9.65], [3.505, 7.314, 0.384], [7.129, 9.697, 0.047], [0.219, 4.475, 8.663], [6.202, 5.79, 8.539], [10.199, 6.085, 2.548], [7.738, 7.989, 4.08], [0.673, 2.942, 4.163], [1.521, 9.592, 9.455], [4.038, 4.96, 10.194], [2.835, 8.952, 2.513], [4.006, 1.522, 2.852], [1.424, 6.173, 7.168], [5.737, 1.383, 9.9]], "Si": [[2.528, 7.276, 6.687], [7.601, 0.454, 7.597], [6.597, 10.304, 1.432], [10.429, 7.353, 1.523], [0.97, 3.057, 2.577], [0.801, 8.398, 10.293], [1.804, 1.822, 7.942], [4.97, 8.576, 7.703], [0.988, 1.74, 5.178], [3.272, 5.13, 2.705], [0.514, 6.045, 8.485], [5.312, 5.796, 7.191], [7.103, 9.256, 9.599], [9.454, 4.617, 2.494], [8.562, 3.905, 10.877], [8.617, 9.155, 3.467], [3.132, 2.214, 1.728], [1.278, 9.959, 7.843], [4.484, 5.981, 0.228], [9.48, 7.462, 9.76], [6.988, 6.295, 9.828], [9.987, 10.808, 5.946], [0.365, 3.336, 9.837], [2.437, 7.695, 1.561], [5.335, 10.358, 6.082]]}}, "notes_on_the_results": {"known_limit": "Over the 6 cells of amorphous Si₆₈B₁₇Al₉Ba₆ oxynitride with 21% N, 7 of the 38 B atoms have only two neighbours. The learned potential's fast quench often leaves such atoms, so boron's coordination here, and the properties that depend on it, needn't be a real glass's."}, "run_times": ["melt and quench on the learned potential PET-MAD-S 1.6, 6 runs (98 to 100 atoms): 7,029 to 7,538 s each on 4 vCPUs (AMD EPYC).", "r²SCAN+rVV10 relaxation in VASP, 6 runs (98 to 100 atoms): 407 to 1,077 s each on 16 vCPUs (AMD EPYC, Intel Xeon).", "r²SCAN response to a field in VASP, 4 runs (98 to 100 atoms): 693 to 2,227 s each on 16 vCPUs (AMD EPYC, Intel Xeon).", "r²SCAN+rVV10 force constants in VASP, 4 runs (98 to 100 atoms): 488 to 775 s each on 16 vCPUs (AMD EPYC, Intel Xeon).", "r²SCAN+rVV10 elastic constants in VASP, 6 runs (98 to 100 atoms): 681 to 1,216 s each on 16 vCPUs (AMD EPYC, Intel Xeon).", "HSE06 levels in VASP, 4 runs (98 to 100 atoms): 125 to 272 s each on 16 vCPUs (AMD EPYC).", "r²SCAN optical spectrum in VASP, 4 runs (98 to 100 atoms): 367 to 749 s each on 16 vCPUs (AMD EPYC, Intel Xeon).", "r²SCAN response to a field in VASP (again, by damped steps, as the Born charges had missed their sum rule) (100 atoms): 2,161 s on 16 vCPUs (AMD EPYC)."]}